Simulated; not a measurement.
{"formula": "Mn0.222Pd0.778NiAs", "space_group": "P-62m", "property": "random alloy", "of": {"alloy": "Mn1-xPdxNiAs", "x": 0.778}, "method": {"name": "r²SCAN on a special quasirandom cell of 54 atoms, at 0 K and without the entropy of mixing", "program": "The DFT code, and icet 4.0 for the arrangement", "known_error": "We have no test on such alloys, and in our tests on eight alloys of two metals, the mixing energy missed the measured or fitted one by 17 meV per atom on average, and by 48 in Cu–Au."}, "notes": ["The cell's spins were started in the antiferromagnetic order that was found for MnNiAs. No other start was tried, so a lower state may exist, and a real alloy's spins may be disordered. The mixing energy is taken from each end member's own lowest state, which for NiPdAs has no moments.", "In our tests on metals, r²SCAN made strong magnets' moments 14% too large on average, and gave moments to many that have no magnetic order, which can also shift a mixing energy.", "Without a U, r²SCAN's gap in a compound with moments on an open d shell can be several times too narrow, or missing.", "The cell holds only 4 Mn atoms, so it is a rough stand-in for a random alloy."], "values": {"mixing_energy_meV_per_atom": 4.2, "interaction_parameter_eV_per_shared_site": 0.074, "formation_energy_eV_per_atom": -0.324, "net_spin_moment_μB_per_atom": null, "mean_sizes_of_spin_moments_in_atomic_spheres_μB": {"Mn": 3.66, "Ni": 0.06}, "density_g_per_cm3": 9.23, "volume_Å3_per_atom": 13.71, "volume_above_vegards_law_percent": -0.3}, "structure": {"cell": {"a": 6.153, "c": 3.763}, "sites": [[{"Mn": 0.222, "Pd": 0.778}, "3f", 0.4136, 0, 0], ["Ni", "3g", 0.7519, 0, 0.5], ["As", "1a", 0, 0, 0], ["As", "2d", "1/3", "2/3", 0.5]], "relaxed_in": "r²SCAN", "starting_structure": "one between the relaxed MnNiAs and NiPdAs, both begun in the structure of MnNiAs, which is a calculated one from the Materials Project"}, "ground_state": {"method": "r²SCAN", "program": "dft", "energy_above_hull_meV_per_atom": 50}, "notes_on_the_results": {"notes": ["Among measured and predicted phases the hull is of Ni11As8 (P4_12_12), NiPd2As2 (Ibam), MnPd5As (P4/mmm) and MnPd (P4/mmm), and lies 46 meV per atom below the end members in this structure, from which the mixing energy is taken.", "The mixing energy takes the end members on the cell's own k-points, and would be 4.6 meV per atom with them on their usual meshes. In our tests on small cells of metals, the k-points left errors of up to 4 meV per atom in the mixing energy.", "The cell's net moment of 0.11 μB per atom doesn't count as a value, since it depends on how this one arrangement shares the atoms between the two directions of spin.", "The structure is the supercell's average, in MnNiAs's symmetry, and the atoms lie up to 0.08 Å from its sites. A learned potential took the relaxation's first steps, and DFT finished it.", "The formation energy is relative to antiferromagnetic δ-Mn (lower in r²SCAN than its usual form), fcc Pd (ferromagnetic in r²SCAN, unlike the real metal; the moments lower that metal by about 10 meV per Pd atom), ferromagnetic fcc Ni and black As (not its usual form)."]}, "run_times": {"this_property": ["r²SCAN single point, 12 runs (spin-polarised): from 20 s (9 atoms, 96 k-points) to 2.5 min (18 atoms, 352 k-points) on 4 vCPUs, summing to 12 min.", "r²SCAN single point, 3 runs (18 atoms, spin-polarised, light settings): from 36 s (264 k-points) to 41 s (288 k-points) on 16 vCPUs, summing to 1.9 min.", "r²SCAN single point (18 atoms, 264 k-points, spin-polarised, light settings): 4 s on one H100 GPU.", "r²SCAN relaxation (9 atoms, 360 k-points, spin-polarised, 6 steps): 86 s on 4 vCPUs (Intel Xeon Platinum 8259CL).", "r²SCAN relaxation (18 atoms, 150 k-points, spin-polarised, 5 steps): 5 s on one H100 GPU.", "r²SCAN relaxation (18 atoms, 144 k-points, spin-polarised, 6 steps): 96 s on 16 vCPUs (Intel Xeon).", "r²SCAN single point with band energies (18 atoms, 352 k-points, bands at 179 k-points, spin-polarised): 3.6 min on 16 vCPUs (Intel Xeon).", "The learned potential PET-OMat, first guess at the structure, which DFT may not use (9 atoms): 7 s on 4 vCPUs (Intel Xeon).", "r²SCAN single point, 9 runs (9 atoms): from 19 s (96 k-points, spin-polarised) to 47 s (539 k-points, spin-polarised, light settings) on 4 vCPUs (Intel Xeon), summing to 4.9 min.", "r²SCAN single point, 8 runs: from 9 s (9 atoms, 539 k-points, spin-polarised, light settings) to 12 min (54 atoms, 140 k-points, spin-polarised) on 16 vCPUs, summing to 17 min.", "r²SCAN relaxation (9 atoms, 360 k-points, 8 steps): 43 s on 4 vCPUs (Intel Xeon).", "r²SCAN relaxation (54 atoms, 60 k-points, spin-polarised, 4 steps): 15 min on 16 vCPUs (Intel Xeon).", "r²SCAN single point with band energies (9 atoms, 539 k-points, bands at 180 k-points): 24 s on 16 vCPUs (Intel Xeon).", "The learned potential PET-OMat, relaxations of the shaken end members, with the choice of their supercell (54 atoms): 26 s on 4 vCPUs (Intel Xeon).", "icet and the learned potential PET-OMat, search for a special quasirandom structure, and its relaxation to start DFT from (54 atoms): 27 s on 4 vCPUs (Intel Xeon).", "Together these used 12 vCPU-hours and 9 s of an H100.", "Its runs, timed or not, include those on its pure end members."]}}